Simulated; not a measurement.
{"formula": "Sr2GaSbO6", "space_group": "I4/m", "property": "Seebeck coefficient against doping and temperature", "of": {"carriers": "electrons"}, "method": {"name": "Boltzmann equation at a constant relaxation time, on r²SCAN's bands with spin–orbit coupling", "program": "The DFT code and BoltzTraP2 26.3.1"}, "notes": ["BoltzTraP2 interpolated the bands from 223 k-points that symmetry leaves distinct, and misses further points near the edges by about 1 meV.", "Each mass is that of one parabolic band with as many electrons and the same conductivity or Seebeck coefficient.", "The values without an axis are for grains of all orientations side by side.", "While one sign of carrier conducts, the coefficient depends on how the relaxation time changes with energy, and not on its length. The second set of values has scattering in proportion to the density of states, which in doped crystals missed measurements by more, nearly always falling short, and sometimes had the wrong sign.", "The highest power factor is sought among the dopings of 10¹⁷ to 10²¹ per cm³ that give the coefficient the carriers' own sign, and leave the Fermi level within 0.5 eV of the gap.", "Doping only moves the Fermi level in the static crystal's bands, which is crude at 10²¹ per cm³. Phonon drag and polarons are left out, and whether the crystal can be so doped or so heated isn't calculated.", "The remaining notes are on the crystal's structure and ground state.", "The gap in r²SCAN is typically 20 to 30% too narrow, by our tests."], "caution": "Some of these results are doubtful; see the notes after them.", "structure": {"cell": {"a": 5.535, "c": 7.961}, "sites": [["Sr", "4d", 0, 0.5, 0.25], ["Ga", "2a", 0, 0, 0], ["Sb", "2b", 0, 0, 0.5], ["O", "4e", 0, 0, 0.2513], ["O", "8h", 0.2151, 0.2847, 0]], "relaxed_in": "r²SCAN", "starting_structure": "a calculated one from the Materials Project"}, "values": {"net_doping_per_cm3": [1e+18, 1e+19, 1e+20, 1e+21], "seebeck_coefficient_microvolt_per_K": {"300 K": [-339, -156, -43, null], "600 K": [-429, -236, -83, null], "900 K": [-482, -287, -117, null]}, "seebeck_coefficient_with_scattering_by_density_of_states_microvolt_per_K": {"300 K": [-290, -118, -26, null], "600 K": [-380, -191, -53, null], "900 K": [-432, -239, -79, null]}, "seebeck_coefficient_by_axis_microvolt_per_K": {"a": {"300 K": [-339, -156, -43, null], "600 K": [-429, -236, -83, null], "900 K": [-482, -287, -117, null]}, "c": {"300 K": [-339, -156, -43, null], "600 K": [-429, -236, -83, null], "900 K": [-482, -287, -117, null]}}, "conductivity_over_relaxation_time_1e18_per_ohm_m_s": {"300 K": [0.093, 0.92, 8.5, null], "600 K": [0.09, 0.89, 8.4, null], "900 K": [0.088, 0.87, 8.3, null]}, "conductivity_over_relaxation_time_by_axis_1e18_per_ohm_m_s": {"a": {"300 K": [0.089, 0.88, 8.2, null], "600 K": [0.087, 0.86, 8.1, null], "900 K": [0.084, 0.84, 8.0, null]}, "c": {"300 K": [0.1, 0.99, 9.2, null], "600 K": [0.097, 0.96, 9.1, null], "900 K": [0.094, 0.94, 9.0, null]}}, "fermi_level_above_the_conduction_band_bottom_eV": {"300 K": [-0.03, 0.04, 0.25, null], "600 K": [-0.13, 0.01, 0.24, null], "900 K": [-0.24, -0.05, 0.22, null]}, "conductivity_mass_in_electron_masses": {"300 K": [0.3, 0.31, 0.33, null], "600 K": [0.31, 0.32, 0.33, null], "900 K": [0.32, 0.32, 0.34, null]}, "seebeck_mass_in_electron_masses": {"300 K": [0.3, 0.3, 0.31, null], "600 K": [0.3, 0.3, 0.31, null], "900 K": [0.31, 0.31, 0.31, null]}, "highest_power_factor_over_relaxation_time_1e10_W_per_m_K2_s": {"300 K": 2.3, "600 K": 6.3, "900 K": 12}, "doping_at_that_power_factor_per_cm3": {"300 K": 1e+19, "600 K": 4e+19, "900 K": 8e+19}, "seebeck_coefficient_at_that_power_factor_microvolt_per_K": {"300 K": -135, "600 K": -130, "900 K": -134}, "gap_of_these_bands_eV": 2.25}, "ground_state": {"method": "r²SCAN", "program": "dft", "energy_above_hull_meV_per_atom": 0, "magnetic_order": "none"}, "notes_on_the_results": {"notes": ["The bands have a gap of 2.25 eV, against a gap of 2.25 eV without spin–orbit coupling.", "Within 0.3 eV of their bottom, the conduction bands have minima at Γ (one valley).", "A null Seebeck coefficient at one doping is where the Fermi level would lie over 0.5 eV beyond the gap, which wasn't calculated."], "on_the_method": {"known_error": "In our only tests with gaps over 1 eV in r²SCAN, on three oxides and TiCoSb, whose gaps reach 2.2 eV, it fell short of all 14 measured coefficients, typically by a third."}}, "run_times": {"this_property": ["r²SCAN+SOC single point with band energies, 3 runs (10 atoms, 4×4×4 k-mesh): from 10 s (bands at 21 k-points) to 17 s (bands at 182 k-points) on 16 vCPUs (AMD EPYC), summing to 39 s.", "BoltzTraP2, band interpolation and Boltzmann transport (10 atoms, 12 bands, 223 irreducible k-points): 10 s on 4 vCPUs (Intel Xeon).", "BoltzTraP2, band interpolation and search for valleys (10 atoms, 12 bands, 223 irreducible k-points): 3 s on 4 vCPUs (Intel Xeon).", "Together these used 11 vCPU-minutes."]}}